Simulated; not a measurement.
{"title": "Sn (adatom) + Si (top layer) → Sn (top layer) + Si (adatom), on Si(001)-2×1, strained by −1.5% in its plane, with its path", "sort": "an adatom's exchange into the top layer", "process": "epitaxy on Si from the vapour, or its doping, pretreatment or contamination", "equation": "Sn (adatom) + Si (top layer) → Sn (top layer) + Si (adatom)", "surface": "Si(001)-2×1, strained by −1.5% in its plane: rows of dimers, eight to a cell. It is clean. Before the step it holds one adatom, in the lowest place that was found outside the top layer. The displaced atom ends wherever the lowest path that was found leaves it, which needn't be its own lowest place.", "series": [{"series": "an adatom's exchange into the top layer, as the dopant changes (crystal: Si; face: (001)-2×1; cover: none; strain: strained by −1.5% in its plane)", "what_changes": "the dopant", "here": "Sn"}, {"series": "an adatom's exchange into the top layer, as the strain changes (dopant: Sn; crystal: Si; face: (001)-2×1; cover: none)", "what_changes": "the strain", "here": "strained by −1.5% in its plane"}], "method": {"slab": "The slab has 7 atomic layers, and was built, before its strain, at the bulk's r²SCAN+rVV10 lattice constants. Its lowest two layers are held, as is the underside's ending of H. The top's reconstruction and cover were chosen, and weren't tested against others. For this record DFT relaxed all but the 64 held atoms of the slab's 145 (SnSi₁₁₂H₃₂), in a periodic cell of 15.14 by 15.14 Å at 90° (2.29 nm²) that is 22.5 Å high.", "dft": "Plane-wave PAW DFT in our DFT code, with a cutoff of 510 eV (around which the plane waves fade out), the single k-point (0.25, 0.25), Gaussian smearing of 0.02 eV and a dipole correction. Structures were converged on r²SCAN+rVV10's own forces, to 0.03 eV/Å unless a doubt says otherwise, by our optimiser, in which a learned potential only chooses the next point. Each energy is then a single point with a search for lower electronic states, magnetic ones included. The values in HSE06-D3(BJ), rev-vdW-DF2 and RPBE are such single points on r²SCAN+rVV10's structures, and not those methods' own minima or saddles. RPBE has no dispersion term, so can put a state that dispersion binds, as it does a large adsorbed molecule, far too high.", "search": "Paths were searched with the potential PET-MAD (PET-MAD-S 1.6, learned from r²SCAN without spin), with D3(BJ) added. It relaxed 30 chains of images to 5 given ends, and found 27 paths, repeats included. 5 of the lowest paths were then tried in DFT. The record gives one that runs downhill from the gas if there is one, and otherwise the lowest, preferring those without side reactions. Each saddle has a negative curvature in DFT, and was followed down on both sides. A lower path, or another reaction altogether, may exist.", "zero_point_terms": "They are harmonic, from the vibrations of 6 atoms at and around the reacting bonds, with all the others held. Each is for r²SCAN+rVV10's own states, and needn't suit a method whose value is between others. ", "warnings": "The optimiser's points go through the program's interface for dynamics, which can warn of a trajectory's energy whenever the search jumps to an unrelated structure. A real change of electronic state at a given structure shows against its single point, and is then listed as a doubt."}, "known_errors": ["This sort of step hasn't been checked against measurements. Where 17 of our saddles' energies from the gas were set against experiments, mostly for small molecules on silicon and metals, r²SCAN+rVV10 was off by 0.38 eV on average (70% of their mean size), and too low in 16. On the same structures the error was 0.30 eV (55%) in rev-vdW-DF2, 0.28 eV (51%) in RPBE.", "In 94 random steps of this kind, a second search with two to four times the tries found a path more than 0.1 eV lower, or one with no barrier, in 6, where barriers averaged 1.0 eV. Six slower ones hadn't ended, and neither search can find a mechanism that wasn't among its routes.", "On our structures, mostly of non-metals, VASP's single points repeated 133 of r²SCAN+rVV10's barriers to 0.008 eV on average (1% of their mean size), and 159 reaction energies to 0.012 eV (1%). A finer k-mesh moved such values by under 0.01 eV on average (under 1%), and by 0.17 eV at most.", "Energies are electronic ones, extrapolated to no smearing, with no zero-point, thermal or entropy terms and no spin–orbit coupling. They hold for this slab and coverage, and the slab's size wasn't varied for this case."], "doubts": ["Some of these results are doubtful; see the notes after them."], "reacting_bonds": {"site_and_mechanism": "the Sn adatom takes a top Si atom's place, and pushes it out onto the surface"}, "outcome": "6 saddles were found on the path.", "values": [{"quantity": "barrier", "definition": "The energy of saddle 4 less that of intermediate 1. It's the path's largest rise from a minimum to a later saddle. In rev-vdW-DF2 and RPBE, another of the path's saddles or minima gives a larger value, which is the one given.", "eV": {"r²SCAN+rVV10": 1.31, "HSE06-D3(BJ)": 1.42, "rev-vdW-DF2": 1.23, "RPBE": 1.23}, "agreement": "The slab's 3 methods with dispersion span 0.19 eV, or 15% of r²SCAN+rVV10's value.", "zero_point_term_to_add_eV": {"r²SCAN+rVV10": -0.02}}, {"quantity": "reverse barrier", "definition": "The energy of saddle 4 less that of the path's end. It's the largest such rise on the way back from the path's end.", "eV": {"r²SCAN+rVV10": 1.03, "HSE06-D3(BJ)": 1.14, "rev-vdW-DF2": 0.98, "RPBE": 0.94}, "agreement": "The slab's 3 methods with dispersion span 0.16 eV, or 16% of r²SCAN+rVV10's value.", "zero_point_term_to_add_eV": {"r²SCAN+rVV10": -0.02}}, {"quantity": "reaction energy"}], "rate_constants": {"about": "log₁₀ of rates in s⁻¹ over one saddle at one site, by harmonic transition-state theory. Each takes its method's energies, and r²SCAN+rVV10's quantum vibrations of the atoms that the zero-point terms cover, with those under 50 cm⁻¹ raised to that. The spread is that of the methods with dispersion. It isn't the whole error, since tunnelling, other paths, anharmonic motion and the other atoms' entropy are left out. None is given where a barrier is too low for the theory, or from a molecule that the method binds by under 3kT. They haven't been checked against measurements, and aren't rates of growth or etching.", "tables": [{"of": "From intermediate 1 over saddle 4. In rev-vdW-DF2 and RPBE another saddle or minimum gives a larger rise, so there the step is probably slower. ", "rates": [{"celsius": 400, "log10_per_second": {"r²SCAN+rVV10": 3.2, "HSE06-D3(BJ)": 2.4, "rev-vdW-DF2": 5.1, "RPBE": 5.0}, "spread_in_decades": 2.7}, {"celsius": 600, "log10_per_second": {"r²SCAN+rVV10": 5.5, "HSE06-D3(BJ)": 4.8, "rev-vdW-DF2": 6.9, "RPBE": 6.8}, "spread_in_decades": 2.1}, {"celsius": 800, "log10_per_second": {"r²SCAN+rVV10": 6.9, "HSE06-D3(BJ)": 6.4, "rev-vdW-DF2": 8.0, "RPBE": 8.0}, "spread_in_decades": 1.6}, {"celsius": 1000, "log10_per_second": {"r²SCAN+rVV10": 7.9, "HSE06-D3(BJ)": 7.4, "rev-vdW-DF2": 8.8, "RPBE": 8.8}, "spread_in_decades": 1.4}]}, {"of": "Backwards from the path's end over saddle 4.", "rates": [{"celsius": 400, "log10_per_second": {"r²SCAN+rVV10": 5.5, "HSE06-D3(BJ)": 4.6, "rev-vdW-DF2": 5.8, "RPBE": 6.1}, "spread_in_decades": 1.2}, {"celsius": 600, "log10_per_second": {"r²SCAN+rVV10": 7.2, "HSE06-D3(BJ)": 6.6, "rev-vdW-DF2": 7.5, "RPBE": 7.7}, "spread_in_decades": 0.9}, {"celsius": 800, "log10_per_second": {"r²SCAN+rVV10": 8.3, "HSE06-D3(BJ)": 7.8, "rev-vdW-DF2": 8.6, "RPBE": 8.7}, "spread_in_decades": 0.8}, {"celsius": 1000, "log10_per_second": {"r²SCAN+rVV10": 9.1, "HSE06-D3(BJ)": 8.6, "rev-vdW-DF2": 9.3, "RPBE": 9.4}, "spread_in_decades": 0.7}]}]}, "notes": ["Where two minima follow each other on the path, the saddle between them wasn't located. They can differ in conformation or in bonding.", "HSE06-D3(BJ)'s values are less sure, since the program warned of the surface before the step, intermediate 1, saddle 1, saddle 2, saddle 3, saddle 4, saddle 5, saddle 6 and the path's end (dispersion reference change).", "rev-vdW-DF2's values are less sure, since the program warned of saddle 6 (changed order).", "RPBE's values are less sure, since the program warned of saddle 6 (changed order)."], "states": {"about": "All of these are r²SCAN+rVV10's, unless a key names another method. An atom's number is its place in the cell, and a bonded neighbour is any atom within about 1.3 times the sum of the covalent radii, which at a saddle can be a mere contact. Energies count from the surface before the step, with any arriving gas far away. An imaginary wavenumber is from DFT's curvature along a direction that the optimiser's model gave, so its size is a lower limit. Bader's charges are left out where their basins were doubtful, and on a slab with covalent bonds between like atoms, where their signs can mislead. Löwdin's are on another scale, and are too positive by the electrons that their orbitals miss, as their mean shows. Atoms' moments are Hirshfeld's. A slab's gap and edges are those of the whole thin slab at its k-points, surface states and underside included, so they aren't the material's own. Those points omit Γ, so they can overstate even the slab's gap, and serve only to compare states. The dipole is the whole cell's, and is positive where its positive end is on top.", "in_order": [{"state": "the surface before the step", "is": "a minimum", "energy_eV": 0.0, "bonded_neighbours_Å": {"Si10": "Si9 2.35, Si26 2.36, Si22 2.41, Sn145 2.71", "Sn145": "Si6 2.64, Si10 2.71, Si22 2.80"}, "loewdin_charges_e": {"Si10": -0.06, "Sn145": 0.24, "mean of all atoms": 0.04}, "gap_eV": {"r²SCAN+rVV10": 0.62, "HSE06-D3(BJ)": 0.97}, "band_edges_from_the_vacuum_eV": {"r²SCAN+rVV10": {"highest_filled": -5.15, "lowest_empty": -4.53}, "HSE06-D3(BJ)": {"highest_filled": -5.29, "lowest_empty": -4.32}}, "dipole_e_Å": -0.14}, {"state": "the path's start", "is": "a minimum", "energy_eV": 0.0}, {"state": "intermediate 1", "is": "a minimum", "energy_eV": -0.06, "bonded_neighbours_Å": {"Si10": "Si26 2.36, Si9 2.38, Si22 2.41, Sn145 2.66", "Sn145": "Si10 2.66, Si6 2.66, Si22 2.81"}, "loewdin_charges_e": {"Si10": -0.03, "Sn145": 0.23, "mean of all atoms": 0.04}, "moments_muB": {"cell": 0.0, "Si5": -0.55, "Si9": 0.55}, "gap_eV": {"r²SCAN+rVV10": 0.66, "HSE06-D3(BJ)": 1.01}, "dipole_e_Å": -0.09}, {"state": "saddle 1", "is": "a saddle", "energy_eV": 0.95, "imaginary_wavenumber_per_cm": 128, "bonded_neighbours_Å": {"Si10": "Si9 2.33, Si26 2.51, Si22 2.53, Sn145 2.49", "Sn145": "Si10 2.49, Si22 2.91, Si26 2.95"}, "loewdin_charges_e": {"Si10": 0.14, "Sn145": 0.33, "mean of all atoms": 0.04}, "moments_muB": {"cell": 0.0, "Si5": -0.29, "Si6": 0.26}, "gap_eV": {"r²SCAN+rVV10": 0.55, "HSE06-D3(BJ)": 0.84}, "dipole_e_Å": -0.17, "other_bonds_since_the_reactants": "Si26–Sn145 formed, and Si6–Sn145 parted"}, {"state": "intermediate 2", "is": "a minimum", "energy_eV": 0.91, "other_bonds_since_the_reactants": "Si26–Sn145 formed, and Si6–Sn145 parted"}, {"state": "saddle 2", "is": "a saddle", "energy_eV": 1.07, "imaginary_wavenumber_per_cm": 56, "bonded_neighbours_Å": {"Si10": "Si9 2.21, Sn145 2.53", "Sn145": "Si10 2.53, Si22 2.73, Si26 2.73"}, "loewdin_charges_e": {"Si10": 0.28, "Sn145": 0.14, "mean of all atoms": 0.04}, "gap_eV": {"r²SCAN+rVV10": 0.76, "HSE06-D3(BJ)": 1.14}, "dipole_e_Å": -0.18, "other_bonds_since_the_reactants": "Si26–Sn145 formed, and Si6–Sn145, Si10–Si22 and Si10–Si26 parted"}, {"state": "intermediate 3", "is": "a minimum", "energy_eV": 0.87, "other_bonds_since_the_reactants": "Si10–Si21, Si10–Si25 and Si26–Sn145 formed, and Si6–Sn145, Si10–Si22 and Si10–Si26 parted"}, {"state": "saddle 3", "is": "a saddle", "energy_eV": 1.17, "imaginary_wavenumber_per_cm": 123, "bonded_neighbours_Å": {"Si10": "Si9 2.22, Si25 2.44, Sn145 2.69", "Sn145": "Si26 2.64, Si10 2.69, Si22 2.72"}, "loewdin_charges_e": {"Si10": 0.19, "Sn145": 0.07, "mean of all atoms": 0.04}, "gap_eV": {"r²SCAN+rVV10": 0.72, "HSE06-D3(BJ)": 1.11}, "dipole_e_Å": -0.21, "other_bonds_since_the_reactants": "Si10–Si25 and Si26–Sn145 formed, and Si6–Sn145, Si10–Si22 and Si10–Si26 parted"}, {"state": "intermediate 4", "is": "a minimum", "energy_eV": 1.03, "other_bonds_since_the_reactants": "Si10–Si13, Si10–Si25 and Si26–Sn145 formed, and Si6–Sn145, Si10–Si22 and Si10–Si26 parted"}, {"state": "saddle 4", "is": "a saddle", "energy_eV": 1.25, "imaginary_wavenumber_per_cm": 140, "bonded_neighbours_Å": {"Si10": "Si9 2.24, Si13 2.51, Si25 2.70, Sn145 2.72", "Sn145": "Si26 2.64, Si22 2.71, Si10 2.72"}, "loewdin_charges_e": {"Si10": 0.1, "Sn145": 0.12, "mean of all atoms": 0.04}, "moments_muB": {"cell": 0.0, "Si9": -0.29, "Si13": 0.13}, "gap_eV": {"r²SCAN+rVV10": 0.3, "HSE06-D3(BJ)": 0.59}, "dipole_e_Å": -0.19, "other_bonds_since_the_reactants": "Si10–Si13, Si10–Si25 and Si26–Sn145 formed, and Si6–Sn145, Si10–Si22 and Si10–Si26 parted"}, {"state": "intermediate 5", "is": "a minimum", "energy_eV": 0.71, "other_bonds_since_the_reactants": "Si9–Sn145, Si10–Si13 and Si26–Sn145 formed, and Si6–Sn145, Si10–Si22 and Si10–Si26 parted"}, {"state": "saddle 5", "is": "a saddle", "energy_eV": 0.86, "imaginary_wavenumber_per_cm": 226, "bonded_neighbours_Å": {"Si10": "Si9 2.33, Si13 2.52, Sn145 2.81", "Sn145": "Si26 2.62, Si22 2.70, Si10 2.81, Si9 2.93"}, "loewdin_charges_e": {"Si10": 0.1, "Sn145": 0.11, "mean of all atoms": 0.04}, "moments_muB": {"cell": 0.0, "Si14": 0.34}, "gap_eV": {"r²SCAN+rVV10": 0.19, "HSE06-D3(BJ)": 0.46}, "dipole_e_Å": -0.2, "other_bonds_since_the_reactants": "Si9–Sn145, Si10–Si13 and Si26–Sn145 formed, and Si6–Sn145, Si10–Si22 and Si10–Si26 parted"}, {"state": "intermediate 6", "is": "a minimum", "energy_eV": 0.76, "other_bonds_since_the_reactants": "Si9–Sn145, Si10–Si13 and Si26–Sn145 formed, and Si6–Sn145, Si10–Si22 and Si10–Si26 parted"}, {"state": "saddle 6", "is": "a saddle", "energy_eV": 0.8, "imaginary_wavenumber_per_cm": 85, "bonded_neighbours_Å": {"Si10": "Si9 2.30, Si13 2.35, Si25 2.63", "Sn145": "Si26 2.66, Si22 2.71, Si9 2.76"}, "loewdin_charges_e": {"Si10": 0.14, "Sn145": 0.07, "mean of all atoms": 0.04}, "moments_muB": {"cell": 0.0, "Si14": 0.54, "Si10": -0.31, "Si13": -0.11}, "gap_eV": {"r²SCAN+rVV10": 0.36, "HSE06-D3(BJ)": 0.66}, "dipole_e_Å": -0.19, "other_bonds_since_the_reactants": "Si9–Sn145, Si10–Si13, Si10–Si25 and Si26–Sn145 formed, and Si6–Sn145, Si10–Si22, Si10–Si26 and Si10–Sn145 parted"}, {"state": "the path's end", "is": "a minimum", "energy_eV": 0.22, "bonded_neighbours_Å": {"Si10": "Si9 2.35, Si13 2.39, Si25 2.42", "Sn145": "Si26 2.66, Si22 2.66, Si9 2.70"}, "loewdin_charges_e": {"Si10": 0.03, "Sn145": 0.03, "mean of all atoms": 0.04}, "gap_eV": {"r²SCAN+rVV10": 0.6, "HSE06-D3(BJ)": 0.98}, "dipole_e_Å": -0.21, "other_bonds_since_the_reactants": "Si9–Sn145, Si10–Si13, Si10–Si25 and Si26–Sn145 formed, and Si6–Sn145, Si10–Si22, Si10–Si26 and Si10–Sn145 parted"}]}, "structures": {"about": "Positions in Å of the reacting groups and the atoms that hold them, with the vacuum along +z. The slab is periodic in its plane, so two bonded atoms may be printed a cell apart. The minima and saddles are r²SCAN+rVV10's.", "the path's start": "Si6 2.96 3.87 15.11; Si9 0.86 7.53 14.58; Si10 3.13 7.49 15.17; Si13 0.59 11.37 15.38; Si22 3.68 5.68 13.68; Si25 0.08 9.59 13.90; Si26 3.74 9.39 13.91; Sn145 4.61 5.53 16.32", "saddle 1": "Si6 2.91 3.77 14.75; Si9 0.22 7.60 15.40; Si10 2.54 7.60 15.22; Si13 0.54 11.31 15.32; Si22 3.70 5.78 13.90; Si25 0.09 9.44 13.91; Si26 3.68 9.39 13.88; Sn145 4.96 7.57 15.81", "saddle 2": "Si6 2.77 3.75 14.62; Si9 -0.40 7.58 15.35; Si10 1.81 7.57 15.42; Si13 0.57 11.32 15.32; Si22 3.71 5.73 13.85; Si25 0.08 9.47 13.90; Si26 3.71 9.40 13.86; Sn145 4.31 7.56 15.79", "saddle 3": "Si6 2.76 3.85 14.62; Si9 -0.95 7.57 15.11; Si10 1.09 8.27 15.62; Si13 0.71 11.16 15.34; Si22 3.68 5.87 13.95; Si25 0.13 9.48 13.73; Si26 3.76 9.49 13.73; Sn145 3.74 7.85 15.80", "saddle 4": "Si6 2.76 3.85 14.61; Si9 -0.25 7.54 15.09; Si10 1.11 8.93 16.21; Si13 0.71 11.22 15.25; Si22 3.67 5.86 13.96; Si25 0.12 9.44 13.75; Si26 3.77 9.51 13.77; Sn145 3.58 7.84 15.81", "saddle 5": "Si6 2.75 3.81 14.63; Si9 0.42 7.65 15.04; Si10 1.05 9.19 16.67; Si13 0.75 11.15 15.13; Si22 3.66 5.79 13.92; Si25 0.09 9.45 13.64; Si26 3.80 9.48 13.77; Sn145 3.27 7.78 15.70", "saddle 6": "Si6 2.77 3.78 14.60; Si9 0.65 7.51 14.97; Si10 0.50 9.38 16.31; Si13 0.85 11.30 15.01; Si22 3.68 5.77 13.91; Si25 0.15 9.43 13.71; Si26 3.78 9.41 13.91; Sn145 3.27 7.63 15.83", "the path's end": "Si6 2.80 3.79 14.61; Si9 0.73 7.74 15.16; Si10 -0.70 9.44 15.93; Si13 0.67 11.23 15.16; Si22 3.72 5.77 13.90; Si25 0.04 9.49 13.63; Si26 3.79 9.37 13.83; Sn145 3.35 7.61 15.78"}, "notes_on_the_results": {"doubts": ["In at least one state a bare dimer is flat, with opposed spins, where the clean face's are buckled. ", "The total spin changes between saddle 5 and intermediate 6. The crossing between the spin states wasn't calculated, and may lie higher or slow the step.", "The total spin changes between intermediate 6 and saddle 6. The crossing between the spin states wasn't calculated, and may lie higher or slow the step."]}, "run_times": ["relaxations with the learned potential PET-MAD and D3(BJ), 5 runs (145 atoms): 66 to 196 s each on 8 vCPUs (AMD EPYC, Intel Xeon).", "r²SCAN+rVV10 relaxation in our DFT code, with the learned potential PET-MAD choosing the steps, 9 runs (145 atoms): 65 to 159 s each on 16 vCPUs (AMD EPYC, Intel Xeon).", "r²SCAN+rVV10 single point in our DFT code, with a search for lower electronic states, 32 runs (145 atoms): 155 to 846 s each on 16 vCPUs (AMD EPYC, Intel Xeon).", "search for the step's paths with the learned potential PET-MAD and D3(BJ) (145 atoms): 6,777 s on 16 vCPUs (AMD EPYC).", "r²SCAN+rVV10 search for saddles and their ends in our DFT code, with the learned potential PET-MAD choosing the steps, 2 runs (145 atoms): 14,043 to 37,886 s each on 16 vCPUs (AMD EPYC, Intel Xeon 6975P-C).", "rev-vdW-DF2 single point in our DFT code, with a search for lower electronic states (145 atoms): 141 s on 16 vCPUs (Intel Xeon).", "RPBE single point in our DFT code, with a search for lower electronic states (145 atoms): 45 s on 16 vCPUs (AMD EPYC).", "HSE06-D3(BJ) single point in our DFT code, with a search for lower electronic states (145 atoms): 439 s on 16 vCPUs (AMD EPYC).", "rev-vdW-DF2 single points on 8 structures in our DFT code, with a search for lower electronic states (145 atoms): 990 s on 16 vCPUs (AMD EPYC).", "RPBE single points on 8 structures in our DFT code, with a search for lower electronic states (145 atoms): 817 s on 16 vCPUs (AMD EPYC).", "HSE06-D3(BJ) single points on 8 structures in our DFT code, with a search for lower electronic states (145 atoms): 8,307 s on 16 vCPUs (Intel Xeon).", "r²SCAN+rVV10 force constants by finite differences in our DFT code, 9 runs (145 atoms): 370 to 6,590 s each on 16 vCPUs (AMD EPYC, Intel Xeon)."]}